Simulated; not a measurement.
{"formula": "ZrPdAg", "space_group": "P6_3/mmc", "property": "Bader charges", "method": {"name": "r²SCAN, with Bader's analysis of the density", "program": "our DFT code", "known_error": "In our tests on over 100 crystals, our DFT code's and VASP's mean charges of an element differed by 0.01 e in the median, and by about 0.3 e at most, in perchlorates, where our DFT code's match a calculation with all the electrons."}, "notes": ["A Bader charge is not an oxidation state: in a salt it's usually smaller, and in an alloy it also counts how the atoms share the space.", "Our own script averages the atoms' charges, and gives any maximum of the density on a bond between two like atoms of a non-metal or metalloid to those atoms.", "Electrons between the atoms, as in an electride, count as an atom's unless the density has a maximum there."], "structure": {"cell": {"a": 4.746, "c": 5.562}, "sites": [["Zr", "2c", "1/3", "2/3", 0.25], ["Pd", "2d", "1/3", "2/3", 0.75], ["Ag", "2a", 0, 0, 0]], "relaxed_in": "r²SCAN", "starting_structure": "a calculated one from the Alexandria database"}, "values": {"mean_charges_e": {"Zr": 1.7, "Pd": -1.23, "Ag": -0.48}, "mean_basin_volumes_Å3": {"Zr": 13.9, "Pd": 21.4, "Ag": 19.0}}, "ground_state": {"method": "r²SCAN", "program": "our DFT code", "energy_above_hull_meV_per_atom": 49, "magnetic_order": "none"}, "notes_on_the_results": {"notes": ["The remaining notes are on the crystal's structure and ground state.", "The crystal lies 49 meV per atom above another structure of this formula, one from OQMD in space group I4mm."]}, "run_times": {"this_property": ["Our DFT code, r²SCAN single point with Bader charges (6 atoms, 1,089 k-points): 31 s on 4 vCPUs (Intel Xeon)."]}}